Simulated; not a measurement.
{"formula": "HoOs2", "space_group": "P6_3/mmc", "property": "relaxed structure and formation energy", "method": {"name": "r²SCAN", "program": "our DFT code", "known_error": "On compounds of trivalent lanthanides with 4f in the core in our tests, it missed measured volumes by 1.5% and five formation enthalpies by 0.1 eV per atom on average. Its competing phases and elements may have used one too. Put on one zero, their energies agreed within 0.13 meV per atom in nine of ten, but about one magnetic run in fifty ended in another state."}, "notes": ["A learned potential took the relaxation's first steps, and DFT finished it. No distortion of lower symmetry was looked for, except any that an order of spins or orbitals brings, so the crystal may be unstable against one.", "The values with spin–orbit coupling rest on a further run, with no atom moved. All the others leave it out. In our tests on six compounds, our DFT code and VASP differed by 0.01 eV per atom on average in the coupling's effect on the formation energy. The coupling's change in the states at the Fermi level is from a coarse mesh of k-points, which in our tests left it up to 0.06 per eV per atom off.", "The hull is built from a list of measured and predicted phases of these elements, in the same method. Most of those were relaxed by a learned potential and then loosely by DFT, which in a few left the potential's cell as it was.", "The states at the Fermi level are averaged over about 0.1 eV.", "A label such as Os1 counts that element's sites, in the structure's order.", "The formation energy is relative to hcp Ho (taken without spin, though weak 5d moments would lower it by about 20 meV per atom) and hcp Os.", "Ho is calculated as trivalent, with its 4f electrons held in the core, so their moment and levels are left out. Its PAW file is pslibrary's, regenerated with an added f projector that was set by agreement with VASP.", "Holding 4f in the core leaves false steps in formation energy from one lanthanide to the next. The energy above the hull mostly cancels these steps. A frozen 4f shell overstates the lanthanides' contraction. In our r²SCAN tests against measured cells, insulators' volumes were typically 2% too large with Pr or Nd and 1 to 2% too small with Dy to Tm, against 0.5% too large with Y, La or Lu.", "Its values with spin–orbit coupling are our DFT code's without it, plus the changes that VASP finds in r²SCAN, since our DFT code can't add it with our PAW files that hold 4f electrons in the core."], "caution": "Some of these results are doubtful; see the notes after them.", "values": {"formation_energy_eV_per_atom": -0.39, "energy_above_hull_meV_per_atom": 0, "band_gap_eV": 0.0, "states_at_fermi_level_per_eV_per_atom": 1.01, "unenhanced_sommerfeld_coefficient_mJ_per_K2_per_mol_of_atoms": 2.38, "density_g_per_cm3": 17.1, "volume_Å3_per_atom": 17.65, "magnetic_order_without_4f_moments": "none", "formation_energy_with_spin_orbit_eV_per_atom": -0.434, "band_gap_with_spin_orbit_eV": 0.0, "states_at_fermi_level_with_spin_orbit_per_eV_per_atom": 0.96, "dimensions_of_bonding": 3, "is_polar": false, "nearest_neighbours_Å": {"Os–Os": 2.55, "Ho–Os": 3.09}, "neighbours": {"Ho": "12 Os (9 at 3.09 and 3 at 3.16 Å) and 4 Ho (3 at 3.25 and 1 at 3.27 Å)", "Os1": "6 Os at 2.71 Å and 6 Ho at 3.09 Å [icosahedron]", "Os2": "6 Os (2 at 2.55, 2 at 2.70 and 2 at 2.71 Å) and 6 Ho (4 at 3.09 and 2 at 3.16 Å) [icosahedron]"}, "lowest_mixture_of_other_formulas": [{"formula": "HoOs3", "space_group": "R-3m", "share_of_atoms": 0.821, "formation_energy_eV_per_atom": -0.124, "structure_is_by_analogy": true}, {"formula": "Ho5Os2", "space_group": "C2/c", "share_of_atoms": 0.179, "formation_energy_eV_per_atom": -0.336, "structure_is_by_analogy": true}], "energy_above_that_mixture_meV_per_atom": -228}, "structure": {"cell": {"a": 5.255, "c": 8.858}, "sites": [["Ho", "4f", "1/3", "2/3", 0.0656], ["Os", "2a", 0, 0, 0], ["Os", "6h", 0.8285, 0.657, 0.25]], "relaxed_in": "r²SCAN", "before_relaxation": {"source": "a calculated one from the Materials Project", "space_group": "P6_3/mmc", "cell": {"a": 5.26, "c": 8.892}, "sites": [["Ho", "4f", "1/3", "2/3", 0.0657], ["Os", "2a", 0, 0, 0], ["Os", "6h", 0.8287, 0.6574, 0.25]]}}, "notes_on_the_results": {"notes": ["Learned potentials relaxed some other structures of this formula and put them higher, and DFT didn't calculate them, so one may still be lower. The nearest is in space group Fd-3m, and is estimated to lie about 55 meV per atom higher.", "The relaxed crystal is itself among the listed phases, one from the Materials Project, and the Materials Project or the COD lists a sample in its space group.", "No lower state came from starting with parallel or opposed spins. The first, coarse run had moments, which died in the relaxation."]}, "run_times": {"relaxation_and_ground_state": ["The learned potential PET-OMat, first guess at the structure, which DFT may not use (12 atoms): 7 s on 4 vCPUs (AMD EPYC).", "Our DFT code, r²SCAN single point, 19 runs: from 8 s (12 atoms, 196 k-points, spin-polarised, light settings) to 4.0 min (24 atoms, 96 k-points, spin-polarised, light settings) on 4 vCPUs, summing to 11 min.", "Our DFT code, r²SCAN relaxation, 3 runs (12 atoms): from 19 s (600 k-points, 5 steps) to 47 s (245 k-points, spin-polarised, 6 steps) on 4 vCPUs, summing to 1.8 min.", "Our DFT code, r²SCAN single point with band energies (12 atoms, 320 k-points, bands at 125 k-points): 18 s on 4 vCPUs (Intel Xeon 6975P-C)."]}}